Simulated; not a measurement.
{"formula": "CsRbMnCl4", "space_group": "P2_1/m", "property": "effective masses", "method": {"name": "r²SCAN+U+rVV10 without spin–orbit coupling or phonons, as the bare bands' conductivity masses, averaged over each edge's carriers at 300 K", "program": "The DFT code and BoltzTraP2 26.3.1", "known_error": "We have no test on magnets, whose masses depend strongly on the functional and the U."}, "notes": ["A carrier's mass is the harmonic mean over directions.", "The distance to the next band is the least at one k-point, among the states within 0.1 eV of the edge.", "The moments are held in their order, which a real crystal may have lost at 300 K. Another order, even of nearly the same energy, can halve or double a heavy mass.", "Values are capped at 50 mₑ. A heavier mass is only rough, and the interpolation's noise can make it far too light.", "These masses can depend strongly on the U, and with the same U two codes differed by a quarter in one of our tests. Real carriers in such a crystal may hop as small polarons, which are left out.", "The remaining notes are on the crystal's structure and ground state.", "In our tests on five chlorides and bromides, the gap in r²SCAN with a U was up to 1.5 eV too narrow.", "r²SCAN+U+rVV10 can choose the wrong magnetic order, or give one to a crystal that really has none."], "caution": "The crystal's structure or ground state is in some doubt; see the notes after the results.", "structure": {"cell": {"a": 6.626, "b": 7.205, "c": 10.004, "beta": 112.37}, "sites": [["Cs", "2e", 0.1418, 0.25, 0.3992], ["Rb", "2e", 0.3106, 0.25, 0.977], ["Mn", "2e", 0.6716, 0.25, 0.7758], ["Cl", "2e", 0.8512, 0.25, 0.0328], ["Cl", "2e", 0.9157, 0.25, 0.6588], ["Cl", "4f", 0.5564, 0.489, 0.2798]], "relaxed_in": "r²SCAN+U+rVV10 (U = 1.7 eV on Mn)", "starting_structure": "a calculated one from the Alexandria database"}, "values": {"electron_mass_mₑ": 0.56, "electron_masses_by_direction_mₑ": {"along b": 0.51, "at 17° from [101]": 0.54, "at 8° from [10−1]": 0.63}, "electron_density_of_states_mass_mₑ": 0.51, "effective_density_of_conduction_states_at_300_K_per_cm3": 9.2e+18, "conduction_bottom_at": "Γ", "distance_to_the_next_conduction_band_of_its_spin_eV": 0.13, "hole_mass_mₑ": 2.0, "hole_masses_by_direction_mₑ": {"along b": 0.68, "along a": 22, "normal to the ab plane": "over 50"}, "hole_density_of_states_mass_mₑ": 5.3, "effective_density_of_valence_states_at_300_K_per_cm3": 3.1e+20, "valence_top_at": "Γ", "distance_to_the_next_valence_band_of_its_spin_eV": 0.19}, "ground_state": {"method": "r²SCAN+U+rVV10", "program": "dft", "energy_above_hull_meV_per_atom": 38, "magnetic_order": "antiferromagnetic", "kind_of_order_is_decided_in_this_method": false}, "notes_on_the_results": {"notes": ["Holes, whose edge lies at Γ: 0.68 mₑ along b, 21.7 along a and 5700 normal to the ab plane, with a harmonic mean of 1.98. Their density-of-states mass, with all bands and valleys, is 5.32 mₑ. At the edge's own wavevector, the next band of its spin lies 0.31 eV lower. Among the states within 0.1 eV of the edge, that vertical distance falls to about 0.19 eV.", "The remaining notes are on the crystal's structure and ground state.", "The crystal's relaxation moved far from the starting structure.", "The magnetic order is undecided, since the lowest states are too close to rank with confidence.", "The gap depends on the order: in r²SCAN+U+rVV10 and on the same k-points, another state, with a net moment of 5.0 μB per formula unit, has a gap that is 0.16 eV narrower."]}, "run_times": {"this_property": ["r²SCAN+U+rVV10 single point with band energies, 5 runs (14 atoms, 90 k-points, spin-polarised): from 29 s (bands at 45 k-points) to 1.9 min (bands at 202 k-points) on 16 vCPUs, summing to 5.1 min.", "BoltzTraP2, band interpolation and Boltzmann transport (14 atoms, 18 bands, 474 irreducible k-points): 9 s on 4 vCPUs (AMD EPYC).", "Together these used 82 vCPU-minutes."]}}